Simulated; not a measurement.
{"property": "adsorption energy", "adsorbate": "CF3COOH", "adsorbate_name": "trifluoroacetic acid", "adsorbate_formula": "C2HF3O2", "surface": "α-cristobalite SiO₂(101) with 4.9 single silanols per nm²", "series": ["Adsorption of the carboxylic acids, RCOOH, on α-cristobalite SiO₂(101) with 4.9 single silanols per nm², changing the group R", "Adsorption of CF3COOH on hydroxylated crystalline oxides, changing the oxide", "Adsorption of CF3COOH on hydroxylated SiO₂, changing its form and face", "Adsorption of CF3COOH on the metals, nitrides and oxides that meet in selective deposition, changing the surface"], "definition": "The energy of the slab with one adsorbate, less those of the relaxed clean slab and the free adsorbate, so that a negative one means binding. It has no zero-point, thermal or spin–orbit term.", "method": "Plane-wave PAW DFT, with a dipole correction and Gaussian smearing of 0.01 eV, extrapolated to none. r²SCAN+rVV10 relaxed the slabs at a cutoff of 570 eV with the Γ point. rev-vdW-DF2, RPBE-D3, HSE06-D3 and ωB97M-V are self-consistent single points on those structures, at 510 eV (570 for ωB97M-V). D3 is the dftd3 library's, with zero damping for RPBE and Becke–Johnson damping for HSE06. The free adsorbate is in a box, at Γ. The DFT code's cutoffs are the middle of a smooth edge, and its single points have its search for lower electronic states. The slab's runs have no spin, and that with the adsorbate was tested for a magnetic state.", "slab": "The slab was cut from the bulk crystal, with two sheets of tetrahedra. Its lowest layers are held at the bulk's places, and their cut bonds are capped with H. Its top was annealed with the learned potential PET-MAD-S 1.6, and r²SCAN+rVV10 then chose among several forms. Its cell has 64 O, 32 Si and 16 H, and one adsorbate on one side, which is 0.61 per nm².", "search": "The learned potential PET-MAD with D3 and another learned potential proposed poses from 240 starts and 48 further moves. DFT took a few steps in 10 trials, and went on to relax 4. The search was for the whole molecule, and didn't look for its reactions, whose products may lie much lower. Starts were put in contact, so a barrier may lie between the gas and a structure here.", "known_errors": "Against 14 measured energies of small molecules on hydroxylated silica, r²SCAN+rVV10 failed our check. It missed them by 0.51 eV on average (95% of their mean), mostly binding too strongly, and changes between like cases by 0.30 eV (326%). The other methods' errors in the energies were 83% in rev-vdW-DF2, 78% in RPBE-D3, 101% in HSE06-D3 and 93% in ωB97M-V. All but one of those cases set a powder against the best site of a small patch of glass, which has deep hollows and strained Si. They leave out additions across a Si–O bond, by a rule made after the first results. On quartz, the one crystal, r²SCAN+rVV10's error was 5%. None of those adsorbates had F. In 76 adsorptions of molecules on silicon and, less often, its oxide and nitride, mostly weak ones, the mean differences from our values corrected to CCSD(T) were 8% (0.05 eV) for r²SCAN+rVV10, 10% for rev-vdW-DF2, 12% for ωB97M-V, 15% for RPBE-D3 and 17% for HSE06-D3. In 70 random cases, two searches that were at least as thorough as this one differed by over 0.05 eV in five (by up to 1.2 eV, or about 50%), and in a sixth only one of them found a minimum with the molecule whole. So a lower structure is missed in a few per cent or more. In 25 cases, 1.3 to 2 times the area moved the energy by 0.02 eV on average (1%), and 0.19 at most. In 27 cases on nine crystalline faces, a slab half as thick again moved it by 0.01 eV on average (1%) and 0.08 at most, but on rutile TiO₂(110) the thickness moved it by up to 0.3 eV (12%).", "adsorption_energy_eV": {"r²SCAN+rVV10": -0.92, "rev-vdW-DF2": -0.82, "RPBE-D3": -0.68, "HSE06-D3": -0.86, "ωB97M-V": -0.85}, "agreement": "The 5 functionals agree on the sign. They span 0.24 eV, or 26% of r²SCAN+rVV10's value.", "log10_of_the_desorption_rate_per_s": {"about": "Only an estimate, which takes the binding energy for the barrier. Its prefactor of 1e16 per second is assumed, and could be off by two or three powers of ten. Each 0.1 eV of error in the energy is about another, and r²SCAN+rVV10 mostly binds too strongly, so the true rate is probably higher, and may lie outside the range. A reaction may come first.", "150 °C": {"r²SCAN+rVV10": 5, "range_over_the_functionals": [5, 8]}, "300 °C": {"r²SCAN+rVV10": 8, "range_over_the_functionals": [8, 10]}}, "in_r²SCAN+rVV10": {"geometry": {"about": "A bond here is a distance within 0.4 Å of the sum of two covalent radii, or 0.3 Å with H.", "binding": "No atom of it is within bonding distance of the surface. It donates 1 hydrogen bond and accepts 2 hydrogen bonds.", "hydrogen_bonds_ang": [{"adsorbate O–H···O": 1.59}, {"surface O–H···O": 1.8}, {"surface O–H···O": 2.02}], "height_of_its_lowest_F_over_the_outermost_O_ang": 1.05, "its_most_changed_bonds_free_and_adsorbed_ang": {"O–H": [[0.969, 1.01]], "C–O": [[1.335, 1.296], [1.194, 1.216]], "C–F": [[1.326, 1.343], [1.34, 1.326], [1.34, 1.338]]}, "largest_move_in_the_slab_but_for_H_ang": {"O": 0.37}, "shortest_distance_to_its_periodic_images_ang": 9.03}, "parts_of_the_energy_eV": {"straining_the_slab": 0.25, "straining_the_adsorbate": 0.13, "joining_the_two_in_those_shapes": -1.3}, "rVV10's_term_within_the_whole_eV": -0.23, "bader_charges_e": {"net_on_the_adsorbate's_atoms": -0.03, "at_its_closest_bonds_before_and_after": {"adsorbate H (which had bonds to 1 O)": [0.61, 0.67], "surface O (which had bonds to 1 H and 1 Si)": [-1.46, -1.46], "surface H (which had bonds to 1 O)": [0.62, 0.65], "adsorbate O (which had bonds to 1 C)": [-1.18, -1.23]}}, "dipole_of_the_free_adsorbate_debye": 2.21, "shift_of_the_vacuum_level_on_adsorption_eV": 0.02, "other_relaxed_structures": [{"binding": "No atom of it is within bonding distance of the surface. It donates 1 hydrogen bond and accepts 2 hydrogen bonds.", "energy_from_the_same_zero_eV": -0.84}], "structure": {"about": "In Å, from the slab's nearest atom, with z along the outward normal.", "cell_ang": [[12.857, 0.0, 0.0], [-2.052, 12.692, 0.0], [0.0, 0.0, 29.0]], "adsorbate": ["O -2.01 -0.38 1.56", "C -2.73 0.69 1.70", "O -2.41 1.83 1.44", "C -4.15 0.40 2.23", "F -4.40 -0.89 2.40", "F -4.32 1.03 3.40", "F -5.05 0.90 1.36", "H -1.15 -0.17 1.08"], "nearest_atoms_of_the_slab": ["O 0.00 0.00 0.00", "H -3.57 2.94 0.62", "H -0.94 2.97 0.64", "H 0.92 0.18 0.26", "O -3.95 3.43 -0.13", "Si -0.26 -0.59 -1.52", "O -1.82 -0.90 -1.69", "O -0.25 3.61 0.40", "O -3.21 1.25 -1.52", "O -4.34 -1.12 -1.03", "O -5.98 -2.82 0.30", "Si -4.06 2.63 -1.54", "H -5.54 -3.65 0.52", "O -5.56 2.17 -1.89", "O 0.54 -1.97 -1.67", "Si -3.30 -0.31 -1.96"]}}, "orbital_levels_from_the_vacuum_eV": {"about": "A thin slab's edges differ from a thick crystal's, and may be those of either face. An empty level within 1.2 eV of the vacuum is left out.", "r²SCAN+rVV10": {"clean_slab_over_the_whole_zone": {"highest_filled": -8.31, "lowest_empty": -1.59}, "free_adsorbate": {"highest_filled": -7.88, "lowest_empty": -2.14}, "with_the_adsorbate_on_the_mesh": {"highest_filled": -8.21, "lowest_empty": -2.59, "shares_of_those_on_the_adsorbate": [0.0, 0.97]}}, "HSE06": {"clean_slab_over_the_whole_zone": {"highest_filled": -9.17, "lowest_empty": -1.4}, "free_adsorbate": {"highest_filled": -8.9, "lowest_empty": -1.68}, "with_the_adsorbate_on_the_mesh": {"highest_filled": -9.12, "lowest_empty": -2.1, "shares_of_those_on_the_adsorbate": [0.0, 0.96]}}}, "runs_below": "They are those on the slab with its adsorbate, and any that ran out of memory. The references' had like inputs, and are left out with their warnings. The first steps were stopped after six on purpose, which the DFT code can call a failure.", "run_times": ["relaxations with a learned potential, and not DFT (120 atoms): 34 s on one shared H100.", "search for poses with the learned potential PET-MAD-S 1.6.0 and D3 (120 atoms): 1,909 s on 16 vCPUs (AMD EPYC).", "r²SCAN+rVV10 first steps from several poses in the DFT code, 3 runs (120 atoms): 158 to 336 s each on 8 vCPUs (AMD EPYC).", "r²SCAN+rVV10 relaxation, 4 runs (120 atoms): 127 to 177 s each on 8 vCPUs (AMD EPYC).", "r²SCAN+rVV10 single point (120 atoms): 150 s on 8 vCPUs (AMD EPYC).", "run in the DFT code that needed more memory: 83 s on 8 vCPUs (AMD EPYC).", "r²SCAN+rVV10 single point (120 atoms): 57 s on 16 vCPUs (AMD EPYC).", "rev-vdW-DF2 and RPBE single points (120 atoms): 42 s on 8 vCPUs (AMD EPYC).", "HSE06 single point (120 atoms): 14 s on one H200.", "ωB97M-V single point (120 atoms): 23 s on one H200."]}